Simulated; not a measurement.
{"material": "amorphous Al₆₀Si₂₆K₁₄ oxide", "family": "silicate glasses and oxynitrides", "design": {"base": "Al", "second": "Si", "second_percent": 26, "third": "K", "third_percent": 14, "fourth": null, "fourth_percent": 0, "nitrogen": 0}, "nominal_atomic_percent": {"Al": 24.1, "K": 5.62, "O": 59.84, "Si": 10.44}, "method": "One cell of this glass, which learned potentials quenched from the melt and DFT then relaxed. One cell's values scatter about the glass's. Springs kept the hot anions from pairing. So fast a quench leaves more disorder than a real glass has, and the composition may really crystallise or unmix. VASP then calculated the cells in r²SCAN+rVV10 at one k-point, without spin. A cell counts as relaxed if no force is over 0.15 eV/Å. A learned potential proposes how the ions follow a strain or a field, and directions in which it slides are pinned. That can leave one cell's modulus a fifth too high. The moduli are Voigt's averages, an upper bound. Neighbours are counted within 1.32 times the cation's usual distance to its three nearest anions, and their means are over the cations. The mean bond length averages each kind of bond's median. The formation energy is from the elements' crystals and molecules, whose runs had their own cutoff and k-meshes, with no correction. The electrons' responses are plain r²SCAN's. The spectrum is of independent electrons on a finer mesh, with the empty bands raised by HSE06's shift. Tauc's line is fitted where α is 30,000 to 200,000 per cm, and no gap is given where it ends well below the cells' lowest transitions. The index is at 633 nm, from ε∞ in a finite field, with that spectrum's dispersion.", "check_against_measurements": {"summary": "Against measurements on dense films and bulk glasses of oxides and oxynitrides, this method's mean error, and its root-mean-square error in a change, were: density 1% low and 5% (45 cases); Young's modulus 18% low and 21% (29 cases); index 1% high and 3% (34 cases); dielectric constant κ 3% low and 37% (76 cases); Tauc gap 13% low and 23% (31 cases, and 1 with no value). Over amorphous materials of all sorts, they were 1% high and 2% for 50 bond lengths, and 1% high and 13% for 53 coordination numbers. No formation energy or thermal conductivity was compared.", "properties": {"density": {"bar": "met", "least_change_taken_as_resolved": "12%"}, "Young's modulus": {"bar": "missed, with an error in a change of 21% (23% among films), against a bar of 11% and 64% for predicting no change", "least_change_taken_as_resolved": "26%"}, "refractive index": {"bar": "missed, with an error in a change of 4.1% among films, against a bar of 3.5% and 19% for predicting no change", "least_change_taken_as_resolved": "7%"}, "dielectric constant κ": {"bar": "missed, with an error in a change of 37% (45% among films), against a bar of 15% and 90% for predicting no change", "least_change_taken_as_resolved": "57%"}, "Tauc gap": {"bar": "missed, with an error in a change of 23%, against a bar of 9% and 39% for predicting no change", "least_change_taken_as_resolved": "26%"}, "mean bond length": {"bar": "missed, with an error in a change of 2.7% among films, against a bar of 2% and 22% for predicting no change", "least_change_taken_as_resolved": "4%"}, "mean coordination number": {"bar": "missed, with an error in a change of 13% (15% among films), against a bar of 10% and 69% for predicting no change", "least_change_taken_as_resolved": "17%"}}}, "atoms_in_the_cell": {"Al": 24, "K": 6, "O": 59, "Si": 10}, "density_g_per_cm3": 2.683, "youngs_modulus_gpa": 81.838, "mean_coordination": 4.85, "mean_bond_length_angstrom": 2.074, "formation_energy_ev_per_atom": -3.07, "static_dielectric_constant": 7.113, "refractive_index": 1.57, "tauc_gap_ev": 5.923, "bulk_modulus_gpa": 50.672, "shear_modulus_gpa": 33.245, "electronic_dielectric_constant": 2.432, "hse06_gap_between_levels_at_gamma_ev": 5.053, "failures": [], "structure_from_the_learned_potential": {"cubic_cell_side_angstrom": 10.972, "positions_angstrom": {"Al": [[6.765, 3.019, 8.04], [7.846, 0.462, 7.481], [10.709, 2.663, 10.109], [1.02, 3.443, 2.041], [6.995, 6.193, 7.558], [9.414, 7.099, 6.882], [1.352, 9.373, 9.349], [2.407, 0.702, 2.473], [4.615, 10.588, 8.338], [10.224, 10.174, 8.015], [9.622, 7.339, 3.146], [9.148, 5.122, 8.938], [9.527, 2.542, 7.273], [0.833, 4.466, 7.083], [7.031, 5.893, 2.039], [7.053, 7.451, 4.752], [9.085, 6.49, 0.18], [10.118, 1.662, 1.534], [1.797, 1.226, 8.144], [4.802, 1.642, 4.286], [9.221, 9.59, 5.16], [7.845, 8.613, 9.351], [9.534, 9.808, 0.171], [3.899, 2.54, 7.128]], "K": [[4.144, 2.818, 10.753], [0.902, 1.595, 5.005], [4.253, 4.877, 4.117], [8.615, 4.1, 4.593], [6.389, 10.331, 2.244], [2.176, 8.141, 6.252]], "O": [[3.858, 6.54, 1.644], [9.753, 0.792, 7.385], [8.301, 7.172, 8.359], [8.436, 9.948, 8.364], [5.298, 0.001, 4.699], [2.432, 9.86, 10.541], [4.702, 2.744, 5.618], [3.496, 0.84, 7.736], [10.412, 10.334, 4.173], [2.092, 2.808, 7.199], [6.093, 2.015, 3.138], [0.885, 1.688, 2.251], [0.373, 4.118, 3.509], [8.474, 8.354, 4.09], [8.792, 8.218, 10.842], [3.631, 0.505, 1.264], [6.974, 4.178, 2.044], [6.041, 10.806, 7.265], [10.224, 10.753, 1.55], [4.799, 10.958, 10.017], [7.803, 2.24, 6.797], [6.267, 6.981, 0.916], [3.177, 1.609, 3.695], [4.236, 7.083, 10.064], [10.233, 5.686, 7.44], [6.861, 1.941, 0.621], [10.615, 3.367, 6.276], [10.439, 6.064, 10.054], [7.554, 4.597, 7.947], [6.15, 8.609, 9.297], [7.854, 10.574, 5.693], [2.488, 4.262, 1.596], [7.88, 6.572, 6.03], [1.544, 5.366, 5.629], [9.994, 8.794, 6.588], [3.946, 8.955, 8.069], [1.664, 6.349, 0.221], [10.785, 3.321, 0.771], [1.11, 10.469, 7.879], [1.647, 10.141, 2.813], [6.037, 8.634, 5.496], [9.778, 3.404, 8.834], [1.49, 5.046, 8.697], [9.421, 1.54, 10.776], [10.636, 9.796, 9.77], [5.08, 3.089, 8.289], [6.47, 6.333, 3.63], [10.43, 6.458, 4.422], [5.351, 6.661, 7.675], [8.804, 6.361, 1.949], [10.631, 8.414, 2.254], [7.909, 10.548, 10.953], [7.372, 1.517, 9.056], [1.722, 6.281, 3.049], [1.298, 7.694, 8.909], [8.707, 2.126, 2.484], [4.558, 9.018, 0.896], [1.107, 1.777, 9.612], [8.136, 5.29, 10.397]], "Si": [[2.385, 5.889, 1.583], [7.178, 2.601, 2.112], [7.826, 1.144, 10.568], [6.214, 10.204, 5.724], [0.081, 9.893, 2.743], [3.835, 10.318, 0.17], [4.883, 7.79, 8.737], [0.786, 5.518, 4.205], [1.052, 6.269, 9.651], [4.768, 7.421, 0.603]]}}, "structure_relaxed_by_dft": {"cubic_cell_side_angstrom": 10.925, "positions_angstrom": {"Al": [[6.725, 3.006, 8.0], [7.813, 0.461, 7.436], [10.657, 2.65, 10.066], [1.014, 3.428, 2.039], [6.962, 6.168, 7.514], [9.389, 7.057, 6.83], [1.368, 9.338, 9.294], [2.408, 0.714, 2.475], [4.597, 10.549, 8.304], [10.188, 10.128, 7.964], [9.578, 7.302, 3.132], [9.11, 5.097, 8.887], [9.48, 2.537, 7.223], [0.843, 4.436, 7.061], [6.991, 5.858, 2.018], [7.016, 7.416, 4.725], [9.042, 6.443, 0.178], [10.077, 1.646, 1.529], [1.789, 1.222, 8.109], [4.775, 1.644, 4.285], [9.18, 9.559, 5.124], [7.814, 8.577, 9.309], [9.503, 9.756, 0.16], [3.878, 2.552, 7.117]], "K": [[4.198, 2.83, 10.769], [0.866, 1.577, 4.986], [4.209, 4.876, 4.144], [8.552, 4.081, 4.568], [6.419, 10.242, 2.279], [2.128, 8.102, 6.208]], "O": [[3.844, 6.535, 1.652], [9.72, 0.79, 7.328], [8.27, 7.142, 8.309], [8.403, 9.906, 8.316], [5.241, 10.917, 4.679], [2.441, 9.84, 10.486], [4.713, 2.744, 5.622], [3.486, 0.851, 7.709], [10.374, 10.295, 4.14], [2.069, 2.806, 7.171], [6.061, 1.99, 3.138], [0.876, 1.672, 2.248], [0.353, 4.105, 3.498], [8.425, 8.33, 4.053], [8.768, 8.168, 10.788], [3.629, 0.54, 1.266], [6.927, 4.149, 2.025], [6.015, 10.766, 7.235], [10.19, 10.7, 1.532], [4.813, 0.002, 9.977], [7.758, 2.224, 6.753], [6.253, 6.959, 0.894], [3.148, 1.639, 3.703], [4.196, 7.071, 10.023], [10.208, 5.662, 7.416], [6.818, 1.912, 0.621], [10.56, 3.372, 6.231], [10.394, 6.017, 10.018], [7.53, 4.575, 7.892], [6.12, 8.567, 9.24], [7.812, 10.539, 5.649], [2.487, 4.247, 1.613], [7.852, 6.533, 5.985], [1.557, 5.342, 5.618], [9.957, 8.756, 6.543], [3.911, 8.925, 8.024], [1.65, 6.336, 0.235], [10.738, 3.305, 0.768], [1.117, 10.428, 7.824], [1.67, 10.089, 2.788], [6.008, 8.587, 5.49], [9.731, 3.381, 8.789], [1.498, 5.004, 8.677], [9.372, 1.524, 10.73], [10.603, 9.755, 9.716], [5.047, 3.101, 8.287], [6.431, 6.3, 3.604], [10.374, 6.442, 4.435], [5.309, 6.61, 7.631], [8.767, 6.31, 1.945], [10.601, 8.361, 2.239], [7.868, 10.475, 10.894], [7.333, 1.507, 9.006], [1.706, 6.27, 3.057], [1.297, 7.658, 8.867], [8.666, 2.1, 2.482], [4.553, 9.003, 0.911], [1.097, 1.755, 9.579], [8.085, 5.254, 10.341]], "Si": [[2.375, 5.876, 1.593], [7.137, 2.573, 2.108], [7.78, 1.119, 10.516], [6.175, 10.162, 5.699], [0.101, 9.844, 2.718], [3.839, 10.303, 0.178], [4.846, 7.754, 8.684], [0.776, 5.495, 4.208], [1.051, 6.237, 9.616], [4.75, 7.408, 0.603]]}}, "run_times": ["melt and quench on the learned potential PET-MAD-S 1.6 (with VASP's single points, to correct its pressure), 6 runs (99 to 103 atoms): 3,264 to 3,842 s each on 4 vCPUs (Intel Xeon).", "r²SCAN+rVV10 relaxation in VASP, 6 runs (99 to 103 atoms): 284 to 1,566 s each on 16 vCPUs (AMD EPYC, Intel Xeon).", "r²SCAN response to a field in VASP, 4 runs (99 to 103 atoms): 983 to 2,082 s each on 16 vCPUs (AMD EPYC, Intel Xeon).", "r²SCAN+rVV10 force constants in VASP, 4 runs (99 to 103 atoms): 461 to 581 s each on 16 vCPUs (AMD EPYC, Intel Xeon).", "r²SCAN+rVV10 elastic constants in VASP, 6 runs (99 to 103 atoms): 587 to 1,118 s each on 16 vCPUs (AMD EPYC, Intel Xeon).", "HSE06 levels in VASP, 4 runs (99 to 103 atoms): 104 to 189 s each on 16 vCPUs (AMD EPYC, Intel Xeon).", "r²SCAN optical spectrum in VASP, 4 runs (99 to 103 atoms): 318 to 580 s each on 16 vCPUs (AMD EPYC, Intel Xeon).", "r²SCAN response to a field in VASP (again, by damped steps, as the Born charges had missed their sum rule) (99 atoms): 1,761 s on 16 vCPUs (AMD EPYC)."]}